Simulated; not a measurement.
{"formula": "NaSrZn2F8", "space_group": "I-4", "property": "magnetic ground state among collinear orders", "method": {"name": "r²SCAN", "program": "dft", "known_error": "On oxides and halides that come out as metals without a U in our tests, it told rightly whether a magnet has a net moment or is an antiferromagnet in 25 of 44, and gave moments to 32 of 38 that have no magnetic order. Its competing phases and elements may have used any of our builds. Put on one zero, their energies agreed within 0.13 meV per atom in nine of ten, but about one magnetic run in fifty ended in another state."}, "notes": ["The moments are spins alone, and a site's is that within a sphere whose radius is about 0.4 of its atom's shortest bond.", "A label such as Zn1 counts that element's sites, in the structure's order.", "Without a U, r²SCAN can turn an insulating oxide or halide with moments into a metal.", "r²SCAN can give a metal moments that are too large, or that the real one lacks, and can choose the wrong order."], "caution": "Some of these results are doubtful; see the notes after them.", "values": {"magnetic_order": "ferromagnetic", "kind_of_order_is_decided_in_this_method": false, "net_moment_μB_per_formula_unit": 1.0, "magnetisation_T": 0.072, "site_moments_μB": {"Zn1": 0.14, "Zn2": 0.13, "F1": 0.08, "F2": 0.09}, "spin_polarisation_at_fermi_level_percent": -100, "whole_band_gap_of_the_insulating_spin_eV": 6.44, "list_of_orders": [{"order": "parallel spins", "energy_meV_per_magnetic_atom": 0}, {"order": "no moments", "energy_meV_per_magnetic_atom": 46}]}, "structure": {"cell": {"a": 5.433, "c": 11.035}, "sites": [["Na", "2a", 0, 0, 0], ["Sr", "2c", 0, 0.5, 0.25], ["Zn", "2b", 0, 0, 0.5], ["Zn", "2d", 0, 0.5, 0.75], ["F", "8g", 0.1666, 0.2477, 0.8317], ["F", "8g", 0.1762, 0.7505, 0.421]], "relaxed_in": "r²SCAN", "starting_structure": "a calculated one from the Alexandria database"}, "ground_state": {"method": "r²SCAN", "program": "dft", "energy_above_hull_meV_per_atom": 74}, "notes_on_the_results": {"notes": ["A rougher run with slight opposed spins ended close enough in energy to parallel spins that those may not be the lowest, so the kind of order isn't decided.", "By their coarse meshes of k-points, the list's energies can be several meV off.", "The polarisation is averaged over about 0.1 eV, and is negative since it favours the minority spin.", "This is the lowest state found from six collinear starts. The list's distances and energies, per Zn, are from rougher runs with fewer k-points, on the structure relaxed from parallel spins. With the two compared states relaxed and with the full k-points, the best other state lies 46 meV per Zn higher. One rougher run, whose opposed spins are slight within the atomic spheres, ended 7.2 meV per Zn above parallel spins, and isn't counted among the other states. So parallel spins may lead by less or not at all.", "The ground state's Fermi level lies about 0.2 eV below a gap of about 5.9 eV, with 1 hole between them for every 12 atoms. It is a half-metal, with its gap in the majority spin."]}}